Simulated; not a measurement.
{"formula": "Mn2FePt9", "space_group": "P4/mmm", "property": "relaxed structure and formation energy", "method": {"name": "r²SCAN", "program": "our DFT code", "known_error": "On magnetic metals in our tests, it missed measured formation enthalpies by 0.08 eV per atom and volumes by 2% on average. Its competing phases and elements may have used any of our builds. Put on one zero, their energies agreed within 0.13 meV per atom in nine of ten, but about one magnetic run in fifty ended in another state."}, "notes": ["A learned potential took the relaxation's first steps, and DFT finished it. No distortion of lower symmetry was looked for, except any that an order of spins or orbitals brings, so the crystal may be unstable against one.", "The values with spin–orbit coupling rest on a further run, with no atom moved and the spins started along c. All the others leave it out. In our tests on six compounds, our DFT code and VASP differed by 0.01 eV per atom on average in the coupling's effect on the formation energy.", "The hull is built from a list of measured and predicted phases of these elements, in the same method. Most of those were relaxed by a learned potential and then loosely by DFT, which in a few left the potential's cell as it was.", "In our tests the cohesive energies of 22 transition metals missed by 0.4 eV per atom on average, and a compound carries its elements' errors in proportion.", "The states at the Fermi level are averaged over about 0.1 eV.", "A label such as Pt1 counts that element's sites, in the structure's order.", "The formation energy is relative to antiferromagnetic δ-Mn (lower in r²SCAN than its usual form), ferromagnetic bcc Fe and fcc Pt.", "Our list of phases has no other structure of this formula, so none was compared.", "r²SCAN puts the magnetic metals Cr, Fe and Co too low in energy beside many of their compounds, so one that has been made can seem unstable, most of all where that element is among its competing phases. In our tests, the formation energies of CoSb, Co₂P, Zr₂Co, HfCo₂, FeGe, FeSi and Cr₃Si lay about 0.1 to 0.2 eV per atom above measured ones, but those of Pt's alloys with Cr or Fe (CrPt₃, FePt, FePt₃ and Fe₃Pt) lay about as far below.", "r²SCAN can give a metal moments that are too large, or that the real one lacks, and can choose the wrong order."], "structure": {"cell": {"a": 3.902, "c": 11.716}, "sites": [["Mn", "2g", 0, 0, 0.3338], ["Fe", "1a", 0, 0, 0], ["Pt", "1c", 0.5, 0.5, 0], ["Pt", "2e", 0, 0.5, 0.5], ["Pt", "2h", 0.5, 0.5, 0.332], ["Pt", "4i", 0, 0.5, 0.1637]], "relaxed_in": "r²SCAN", "before_relaxation": {"source": "a calculated one from the Alexandria database", "space_group": "P4/mmm", "cell": {"a": 3.927, "c": 11.784}, "sites": [["Mn", "2g", 0, 0, 0.3337], ["Fe", "1a", 0, 0, 0], ["Pt", "1c", 0.5, 0.5, 0], ["Pt", "2e", 0, 0.5, 0.5], ["Pt", "2h", 0.5, 0.5, 0.3322], ["Pt", "4i", 0, 0.5, 0.1643]]}}, "values": {"formation_energy_eV_per_atom": -0.449, "energy_above_hull_meV_per_atom": 0, "cohesive_energy_eV_per_atom": 5.64, "band_gap_eV": 0.0, "states_at_fermi_level_per_eV_per_atom": 0.67, "unenhanced_sommerfeld_coefficient_mJ_per_K2_per_mol_of_atoms": 1.58, "density_g_per_cm3": 17.89, "volume_Å3_per_atom": 14.86, "magnetic_order": "ferromagnetic", "kind_of_order_is_decided_in_this_method": true, "net_moment_μB_per_formula_unit": 14.2, "formation_energy_with_spin_orbit_eV_per_atom": -0.429, "band_gap_with_spin_orbit_eV": 0.0, "states_at_fermi_level_with_spin_orbit_per_eV_per_atom": 0.67, "dimensions_of_bonding": 3, "is_polar": false, "nearest_neighbours_Å": {"Fe–Pt": 2.74, "Pt–Pt": 2.74, "Mn–Pt": 2.76}, "neighbours": {"Mn": "12 Pt (8 at 2.76 and 4 at 2.79 Å) [cuboctahedron]", "Fe": "12 Pt (8 at 2.74 and 4 at 2.76 Å) [cuboctahedron]", "Pt1": "8 Pt at 2.74 Å and 4 Fe at 2.76 Å [cuboctahedron]", "Pt2": "4 Mn at 2.76 Å and 8 Pt (4 at 2.76 and 4 at 2.77 Å) [cuboctahedron]", "Pt3": "4 Mn at 2.76 Å and 8 Pt at 2.77 Å [cuboctahedron]", "Pt4": "2 Fe at 2.74 Å, 8 Pt (2 at 2.74, 4 at 2.76 and 2 at 2.77 Å) and 2 Mn at 2.79 Å [cuboctahedron]"}, "shortest_distances_of_other_pairs_Å": {"Mn–Mn": 3.89, "Fe–Fe": 3.9, "Mn–Fe": 3.91}, "lowest_mixture_of_other_formulas": [{"formula": "Mn3FePt12", "space_group": "P4/mmm", "share_of_atoms": 0.667, "formation_energy_eV_per_atom": -0.464, "structure_is_from": "Alexandria"}, {"formula": "MnFePt6", "space_group": "P4/mmm", "share_of_atoms": 0.333, "formation_energy_eV_per_atom": -0.411, "structure_is_by_analogy": true}], "energy_above_that_mixture_meV_per_atom": -3}, "notes_on_the_results": {"notes": ["The relaxed crystal is itself among the listed phases, one from Alexandria."]}, "run_times": {"relaxation_and_ground_state": ["The learned potential PET-OMat, first guess at the structure, which DFT may not use (12 atoms): 8 s on 4 vCPUs (AMD EPYC).", "Our DFT code, r²SCAN single point, 8 runs (12 atoms, spin-polarised): from 21 s (50 k-points) to 43 s (243 k-points, light settings) on 4 vCPUs (Intel Xeon), summing to 4.5 min.", "Our DFT code, r²SCAN single point, 13 runs (spin-polarised): from 19 s (24 atoms, 100 k-points, light settings) to 72 s (48 atoms, 64 k-points, light settings) on 16 vCPUs (Intel Xeon), summing to 6.6 min.", "Our DFT code, r²SCAN relaxation, 3 runs (spin-polarised): from 25 s (12 atoms, 200 k-points, 5 steps) to 41 s (24 atoms, 100 k-points, 5 steps) on 16 vCPUs (Intel Xeon), summing to 1.7 min.", "Our DFT code, r²SCAN single point with band energies (12 atoms, 486 k-points, bands at 126 k-points, spin-polarised): 33 s on 16 vCPUs (Intel Xeon).", "Our DFT code, r²SCAN single point with density of states (12 atoms, 128 k-points, 1,024-point k-mesh for the density of states, spin-polarised): 17 s on 16 vCPUs (Intel Xeon).", "Our DFT code, r²SCAN+SOC single point with density of states (12 atoms, 128 k-points, 1,024-point k-mesh for the density of states): 72 s on 16 vCPUs (Intel Xeon).", "Together these used 3.1 vCPU-hours."]}}